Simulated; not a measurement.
{"property": "capture of carriers at a defect's level", "host": "wurtzite ZnO", "formula": "ZnO", "space_group": "P6_3mc", "defect": "P on a site of O", "symbol": "P_O", "level": "(+4/+3)", "series": ["Capture at the levels of P_O in wurtzite ZnO", "Capture at the (+4/+3) level of P_O in wurtzite ZnO, alone and with a neighbouring defect", "Capture at the (+4/+3) level of defects on a site of O in wurtzite ZnO", "Capture at the (+4/+3) level of P on an anion's site, in several hosts"], "method": "Every value is calculated by DFT, and not measured, in our plane-wave PAW DFT code. Each is under its method's name: the screened hybrid HSE06; DD-r²SCAN, which is r²SCAN with a share of 1/ε∞ = 0.229 of unscreened exact exchange; the middle-range hybrid HISS; or plain r²SCAN, whose gap is too narrow. The cell has 140 sites, on r²SCAN's lattice, with one mean-value k-point and smooth cutoffs centred on 510 eV (HSE06 and HISS) and 540 eV (DD-r²SCAN and r²SCAN). Each charge's start came from a search of many sites, shapes and spins in r²SCAN and HSE06. HSE06 relaxed those starts. To find two states that a downhill path joins, one charge's structure is then given the other charge and relaxed. Each method relaxed both states at those spins, and followed each along the line through the minima, with closed shells kept unpolarised. Lower electronic states were searched for at both minima's structures, and not at the other points. The points take a looser SCF tolerance than the default, which moved a test's energy by under 0.2 meV. Where the carrier leaves its orbital on the defect, the difference of the two curves is extended as a straight line. Levels have Kumagai and Oba's correction (Phys. Rev. B 89, 195205), and count from that method's own band edges. The ions beyond the cell are added, as a second vibration that a point charge displaces, to the relaxation energies, Huang–Rhys factors, light, barriers and cross-sections. Cross-sections follow Alkauskas, Yan and Van de Walle (Phys. Rev. B 90, 075202), on each method's anharmonic curves. All take HSE06's electron–phonon coupling with the bands within 26 meV of the edge, uncorrected for the cell's charge, and a point charge's Sommerfeld factor at HSE06's harmonic mean mass. That analysis is by our own code. There is no spin–orbit coupling, dispersion term, vibrational entropy or narrowing of the gap by vibrations.", "lab_check": {"result": "This kind missed most of the marks that were set before it was compared with measurements. Only its levels passed. The figures are HSE06's, mostly for Si, Ge and GaN, and no gate oxide or silicon nitride was checked.", "levels": "Passed in HSE06 and DD-r²SCAN, and missed in the other two. 55 of 57 were found, and missed by 0.13 eV on average (10% of the gap), and by up to 0.67. DD-r²SCAN's missed by 0.13, HISS's by 0.18 and r²SCAN's by 0.28. Differences within a host missed by 0.14 eV, which is 90% of their mean size, though those over 0.2 eV had the right sign in 93% of pairs. The only three in oxides (Ga₂O₃ and ZnO) were all about 0.4 eV too shallow (34 to 71% of their depth). HSE06's gaps of GaN and AlN are 8% too narrow, and the other hybrids' 5 to 16% too wide. Oxides' gaps may be further off.", "relaxation_energies": "Missed. 20 were too large by 0.17 eV on average (53% of the measured mean), as an offset and not a factor, and the other hybrids' were larger still. In GaN about 0.07 eV of that comes from how the measured ones are defined. Changes within a host were good to 28%, and those over 0.1 eV had the right sign in 96% of pairs. Ten phonon energies were 37% too low, largely as they leave out the ions beyond the cell.", "light": "Missed. All 16 energies were too low, by 0.45 eV on average (17%; DD-r²SCAN's missed by 12% and HISS's by 11%) and by up to 1.3 in ZnO, though changes over 0.2 eV within a host all had the right sign. Ten widths in GaN were within 11% on average, but their order was unreliable.", "cross_sections": "Missed badly. 30 of 44 got a value. The 16 that release under three times their relaxation energy were off by a median factor of 10, and by up to 10⁵. The other 14 were off by a median factor of about 6,000, and by up to 10¹⁰ or more, nearly all too low, as were all 7 at attractive centres.", "barriers": "Missed. The cross-sections' own had a value for only 11, which missed by 0.02 eV on average, or as much as their size. Of the 16 classical barriers on the curves, 8 were under 0.1 eV, and the rest were 0.12 to 2.3 eV. So a high barrier or a small cross-section here doesn't show that the real capture is slow."}, "known_error": "A random sample, of 69 levels of 25 defects, was repeated in HSE06 in a cell about twice as large, at one k-point. In gaps over 2 eV the levels moved by 0.3% of the gap on average, the relaxation energies by 1.5% of their mean and the barriers by 5% of theirs. In narrower gaps those were 1.3%, 7% and 27%, the last mostly in a few cases. Cross-sections typically moved under twofold, but at worst by over 10⁵ (in Ge). By the later, fuller set of those repeats, about one in nine distances between the minima, and one in seven Huang–Rhys factors, moved by 10% or more. Searching 26 crossings in all coordinates changed their barriers by about 20% of their mean, and lowered 5 by over 0.1 eV. In a small cell, VASP's HSE06 repeated 172 sums of the two relaxation energies to 0.3% of their mean in the wider gaps, and to 0.5% in the narrower. In one more it ended in another electronic state, and was 55% higher. A barrier that rests on an extended curve is rough. Searching 47 defects again, with three times the random moves, found a state that was over 0.1 eV lower at 5 of their 154 stable charges (3%), all in oxides.", "definitions": "Q is the mass-weighted distance along the straight line from the higher charge's minimum (x = 0) to the lower's (x = 1). A charge's relaxation energy is its energy at the other's structure above its own minimum. Its phonon energy is from the cell's curvature along Q about that minimum, and its Huang–Rhys factor counts the phonons in its relaxation. A barrier on the curves is the least classical energy at which the two states meet, with the carrier at its band's edge. Tunnelling or a crossing off the line can make a real activation energy far lower, and a repulsive centre's field adds to it. Marcus's is (released − λ)²/4λ, for the mean relaxation energy λ, where the two are within twofold. A capture is inverted if it releases more than the final charge's relaxation energy. Light's energies are vertical ones, between the level and that band's edge. They're given where they lie in the gap and both charges keep the carrier on the defect, and don't show that it glows. A width is at half height, for a Gaussian. It takes one vibration along the line for all those in the cell, and so is narrower than they would give wherever soft and stiff ones both take part. A cross-section is for direct capture by many phonons alone, into one final structure, and is the coefficient over √(3kT/m), with the density-of-states mass. It leaves out capture through excited or hydrogen-like states, other vibrations, Auger capture and light, so a real one can be far larger. The carrier is taken to be in its band, though many oxides trap holes by themselves. A host's atom between the sites, with an empty site beside it, has sometimes just swung aside by about 1 Å, with its bonds whole. A small v is a vacancy.", "notes_with_values_in_HSE06_unless_they_name_another_method": ["Some of these results are doubtful; see the notes after them."], "band_gap_eV": {"HSE06": 2.54, "DD-r²SCAN": 3.35, "HISS": 3.46, "r²SCAN": 1.26}, "level_above_valence_band_eV": {"HSE06": 0.84, "DD-r²SCAN": 1.37, "HISS": 1.34, "r²SCAN": -0.08}, "distance_between_the_minima_u½Å": {"HSE06": 9.47, "DD-r²SCAN": 9.83, "HISS": 8.78, "r²SCAN": 9.96}, "longest_move_of_an_atom_Å": {"HSE06": 1.0, "DD-r²SCAN": 1.04, "HISS": 0.92, "r²SCAN": 1.05}, "part_of_each_relaxation_energy_from_ions_beyond_the_cell_eV": 0.21, "states": [{"charge": 4, "net_spin_μB": 1, "structure_in_HSE06": "One P lies between the sites, with 3 O at 1.56 to 1.60 Å and 2 Zn at 2.23 to 2.68 Å. One O lies between the sites, with 1 P at 1.60 Å, 3 Zn at 2.11 to 2.22 Å and 2 O at 2.46 to 2.63 Å. A 4-fold site of O is empty, 2.00 Å from the P and 2.32 Å from the O. A 4-fold site of O is empty, 2.72 Å from the P and 1.16 Å from the O. The two empty sites are 3.24 Å apart. Those two atoms are 1.60 Å apart. Of the host's other atoms, these have drawn apart: Zn–O from 1.97 to 3.14 Å, Zn–O from 1.97 to 2.69 Å and O–Zn from 1.98 to 3.24 Å.", "relaxation_energy_eV": {"HSE06": 1.05, "DD-r²SCAN": 1.16, "HISS": 1.23, "r²SCAN": 0.87}, "phonon_energy_meV": {"HSE06": 11, "DD-r²SCAN": 11, "HISS": 10, "r²SCAN": 11}, "Huang_Rhys_factor": {"HSE06": 82.0, "DD-r²SCAN": 86.0, "HISS": 100.0, "r²SCAN": 65.0}}, {"charge": 3, "net_spin_μB": 0, "structure_in_HSE06": "One P lies between the sites, with 3 O at 1.56 to 1.61 Å and 3 Zn at 2.21 to 2.72 Å. One O lies between the sites, with 1 P at 1.61 Å, 3 Zn at 2.12 to 2.26 Å and 2 O at 2.46 to 2.62 Å. A 4-fold site of O is empty, 2.19 Å from the P and 2.46 Å from the O. A 4-fold site of O is empty, 2.72 Å from the P and 1.13 Å from the O. The two empty sites are 3.24 Å apart. Those two atoms are 1.61 Å apart. Of the host's other atoms, these have drawn together: Zn–Zn from 3.24 to 2.62 Å and Zn–Zn from 3.21 to 2.66 Å. Of the host's other atoms, these have drawn apart: Zn–O from 1.97 to 3.23 Å, Zn–O from 1.97 to 2.57 Å and O–Zn from 1.98 to 3.27 Å.", "relaxation_energy_eV": {"HSE06": 1.12, "DD-r²SCAN": 1.17, "HISS": 1.27, "r²SCAN": 0.93}, "phonon_energy_meV": {"HSE06": 18, "DD-r²SCAN": 18, "HISS": 18, "r²SCAN": 17}, "Huang_Rhys_factor": {"HSE06": 55.0, "DD-r²SCAN": 57.0, "HISS": 61.0, "r²SCAN": 45.0}}], "electron_capture": {"reaction": "P_O(+4) + e⁻ → P_O(+3)", "centre": "attractive", "energy_released_eV": {"HSE06": 1.71, "DD-r²SCAN": 1.98, "HISS": 2.12, "r²SCAN": 1.34}, "barrier_rests_on_an_extended_curve_in": "HSE06, DD-r²SCAN, HISS and r²SCAN", "Marcus's_barrier_eV": {"HSE06": 0.09, "DD-r²SCAN": 0.14, "HISS": 0.15, "r²SCAN": 0.05}, "emitted_light_eV": {"HSE06": 0.59, "DD-r²SCAN": 0.81, "HISS": 0.84, "r²SCAN": 0.4}, "its_width_at_0_K_eV": {"HSE06": 0.3, "DD-r²SCAN": 0.3, "HISS": 0.32, "r²SCAN": 0.29}, "absorbed_light_that_frees_the_carrier_eV": {"DD-r²SCAN": 3.14, "HISS": 3.35}, "doubts_on_the_cross_section": "With the coupling at P_O(+4) instead, HSE06 gives 1.2e-15 cm². A value over 1.7e-13 cm² passes what s-wave scattering allows at 300 K, so it only shows that the capture is very fast.", "direct_multiphonon_cross_section_at_300_K_cm²": {"HSE06": 5.2e-14, "DD-r²SCAN": 9.3e-16, "HISS": 2.9e-15, "r²SCAN": 6.4e-13}, "its_range_among_the_hybrids_in_decades": 1.7, "in_HSE06": {"coupling_eV_per_u½Å": 0.057, "coupling_taken_at": "P_O(+3)", "Sommerfeld_factor_at_300_K": 36.0, "coefficient_at_300_K_cm³_per_s": 1.2e-06, "cross_section_cm²": {"150 K": 5e-14, "450 K": 7.3e-14}, "its_activation_energy_near_300_K_eV": 0.01}}, "hole_capture": {"reaction": "P_O(+3) + h⁺ → P_O(+4)", "centre": "repulsive", "energy_released_eV": {"HSE06": 0.84, "DD-r²SCAN": 1.37, "HISS": 1.34, "r²SCAN": -0.08}, "barrier_on_the_curves_eV": {"HSE06": 0.02, "DD-r²SCAN": 0.02, "HISS": 0.0}, "Marcus's_barrier_eV": {"HSE06": 0.01, "DD-r²SCAN": 0.01, "HISS": 0.0, "r²SCAN": 0.27}, "emitted_light_eV": {"DD-r²SCAN": 0.21, "HISS": 0.11}, "absorbed_light_that_frees_the_carrier_eV": {"HSE06": 1.95, "DD-r²SCAN": 2.54, "HISS": 2.62, "r²SCAN": 0.86}, "doubts_on_the_cross_section": "A point charge overstates the repulsion of so heavy or weakly screened a carrier.", "direct_multiphonon_cross_section_at_300_K_cm²": {"HSE06": 5e-23, "DD-r²SCAN": 5.8e-23, "HISS": 6.6e-23, "r²SCAN": "under 1e-24"}, "its_range_among_the_hybrids_in_decades": 0.1, "in_HSE06": {"coupling_eV_per_u½Å": 0.0021, "coupling_taken_at": "P_O(+4)", "Sommerfeld_factor_at_300_K": 6.5e-08, "coefficient_at_300_K_cm³_per_s": 4.5e-16, "cross_section_cm²": {"150 K": "under 1e-24", "450 K": 5e-22}, "its_activation_energy_near_300_K_eV": 0.16}}, "agreement_between_methods": {"the_level_lies": {"in the gap's lower half": "HSE06, DD-r²SCAN and HISS", "outside the gap": "r²SCAN"}, "the_lower_barrier_on_the_curves_is": {"the hole's": "HSE06, DD-r²SCAN and HISS", "the electron's": "r²SCAN"}, "the_electron's_capture_is": {"inverted": "HSE06, DD-r²SCAN, HISS and r²SCAN"}, "the_hole's_capture_is": {"not inverted": "HSE06 and r²SCAN", "inverted": "DD-r²SCAN and HISS"}, "range_of_λ_among_the_hybrids_as_percent_of_its_mean": 14}, "atoms_in_HSE06": {"orbital_that_takes_the_carrier": "By Löwdin's projections at x = 0.44 and one k-point, which can make like atoms differ, it has 21% on Zn3 (mostly s), 18% on Zn1 (mostly s), 10% on P1 (mostly p), 7% on Zn2 (mostly p) and 5% on Zn7 (mostly s), and 6% on the half of the atoms that is furthest from the defect.", "bonds_and_near_distances_that_change_most_Å_from_+4_to_+3": ["Zn3–Zn7 3.830 → 2.728", "Zn1–Zn7 3.725 → 2.664", "Zn1–Zn3 2.923 → 2.620", "O3–Zn7 2.010 → 2.213", "Zn1–O1 2.113 → 2.263", "O5–Zn9 2.143 → 2.011"], "columns": "atom | place at x = 0, in Å from the defect's middle | move to x = 1, in Å | moments at x = 0 and 1, in μB | Bader charges likewise", "nearest_atoms": ["P1 | 0.55 -1.08 -0.27 | -0.12 -0.16 0.06 | 0.09 0.00 | 2.53 2.49", "O1 | -0.60 0.02 -0.12 | -0.11 -0.14 0.03 | 0.01 0.00 | -1.50 -1.50", "O2 | -0.26 -2.41 -0.12 | -0.16 -0.14 -0.04 | 0.04 0.00 | -1.50 -1.51", "O3 | 1.12 -1.12 -1.75 | -0.02 -0.08 0.10 | 0.01 0.00 | -1.50 -1.51", "Zn1 | 0.36 1.57 0.94 | 0.18 -0.05 -0.10 | 0.17 0.00 | 1.11 0.92", "Zn2 | 2.22 -1.01 1.20 | -0.10 -0.07 0.00 | 0.13 0.00 | 0.98 1.01", "Zn3 | 3.28 1.53 0.89 | -0.12 -0.05 -0.13 | 0.21 0.00 | 1.00 0.89", "Zn4 | -1.56 0.52 -2.02 | 0.07 -0.01 0.03 | 0.00 0.00 | 1.33 1.33", "Zn5 | -1.80 -1.51 0.94 | -0.09 0.00 0.02 | 0.00 0.00 | 1.31 1.30", "Zn6 | -3.55 1.67 0.93 | 0.00 0.00 0.01 | 0.00 0.00 | 1.27 1.27", "Zn7 | 1.62 0.69 -2.46 | 0.08 0.23 0.97 | 0.02 0.00 | 1.29 0.99", "O4 | 3.23 3.32 0.19 | 0.04 0.04 -0.01 | 0.04 0.00 | -1.29 -1.30", "Zn8 | -0.06 1.59 -4.55 | 0.14 -0.07 0.15 | 0.00 0.00 | 1.31 1.32", "O5 | 1.65 0.56 -4.85 | 0.02 0.01 -0.20 | 0.00 0.00 | -1.31 -1.29", "Zn9 | 1.66 0.60 -6.99 | 0.00 -0.01 -0.07 | 0.00 0.00 | 1.30 1.31"]}, "curves_in_HSE06": {"columns": "x | Q in u½Å | the cell's energy in eV above its own minimum, of P_O(+4) | of P_O(+3). Brackets mark a point that the curve leaves out, as one charge's electrons are changing their state there or before it, and a dash one that wasn't obtained.", "points": ["-0.71 | -6.73 | 2.708 | (3.867)", "-0.61 | -5.77 | 1.470 | (2.626)", "-0.52 | -4.97 | 0.857 | (2.006)", "-0.30 | -2.83 | 0.160 | (1.252)", "0.00 | 0.00 | 0.000 | 0.908", "0.11 | 1.05 | 0.012 | 0.813", "0.22 | 2.10 | 0.042 | 0.713", "0.33 | 3.16 | 0.089 | 0.603", "0.44 | 4.21 | 0.151 | 0.484", "0.56 | 5.26 | 0.230 | 0.358", "0.67 | 6.32 | 0.329 | 0.233", "0.78 | 7.37 | 0.457 | 0.119", "0.89 | 8.42 | 0.623 | 0.034", "1.00 | 9.47 | 0.844 | 0.000", "1.23 | 11.68 | 1.575 | 0.226", "1.36 | 12.93 | 2.235 | 0.649", "1.50 | 14.24 | (3.230) | 1.459", "1.63 | 15.42 | – | 2.672"]}, "host_crystal": {"primitive_cell_Å": ["3.2354 0.0000 0.0000", "-1.6177 2.8020 0.0000", "0.0000 0.0000 5.2115"], "supercell_matrix": [[2, 4, -1], [1, -3, -1], [-4, -3, -1]], "nearest_image_Å": 12.4, "means_over_directions_in_r²SCAN": {"optical_permittivity": 4.36, "static_permittivity": 9.08, "mean_longitudinal_optical_phonon_meV": 70}, "masses_of_one_band_and_valley_in_HSE06": {"electron": {"density_of_states": 0.25, "harmonic_mean": 0.25}, "hole": {"density_of_states": 1.7, "harmonic_mean": 0.7}}}, "notes_on_the_results": {"notes_with_values_in_HSE06_unless_they_name_another_method": ["In P_O(+4), P has left its site.", "P_O(+4) is never the lowest charge (a negative U), by at least 0.17 eV: +5 and +3 are equal at 1.01 eV from the valence band's edge.", "In P_O(+3), P has left its site.", "The search for starts, in HSE06 or r²SCAN, met a state a little under its own lowest P_O(+3), at this charge or another, in which the host had rearranged further or another defect had formed. That state wasn't taken as a start.", "In HSE06, DD-r²SCAN, HISS and r²SCAN the charge correction of P_O(+4) is large or fits poorly, so the level is less sure.", "In HSE06, DD-r²SCAN, HISS and r²SCAN an atom moves by over 0.6 Å, so one straight vibration describes the change only roughly.", "In r²SCAN the level lies outside the gap, so one of the two charges would give up its carrier to a band."]}, "run_times": ["HSE06 relaxation and search for lower electronic states in our DFT code, 3 runs (140 atoms): 20 to 27 s each on one H100.", "HSE06 in our DFT code: both charges' relaxations, the points of both curves, and the searches for lower electronic states (140 atoms): 192 s on one H100.", "HSE06 relaxation of the perfect supercell, and band edges in the primitive cell, in our DFT code (140 atoms): 13 s on one H200.", "HSE06 electron–phonon couplings with the band edges in our DFT code (140 atoms): 111 s on one H100.", "DD-r²SCAN in our DFT code: both charges' relaxations, the points of both curves, and the searches for lower electronic states (140 atoms): 261 s on one H100.", "DD-r²SCAN relaxation of the perfect supercell, and band edges in the primitive cell, in our DFT code (140 atoms): 17 s on one H200.", "HISS in our DFT code: both charges' relaxations, the points of both curves, and the searches for lower electronic states (140 atoms): 286 s on one H100.", "HISS relaxation of the perfect supercell, and band edges in the primitive cell, in our DFT code (140 atoms): 26 s on one H200.", "r²SCAN in our DFT code: both charges' relaxations, the points of both curves, and the searches for lower electronic states (140 atoms): 787 s on 32 vCPUs (AMD EPYC 9755).", "r²SCAN relaxation of the perfect supercell, and band edges in the primitive cell, in our DFT code (140 atoms): 12 s on 32 vCPUs (AMD EPYC)."]}